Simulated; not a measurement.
{"formula": "W2Rh3Zn", "space_group": "P4/mmm", "property": "plasma frequency and Fermi velocity", "method": {"name": "r²SCAN", "program": "The DFT code and BoltzTraP2 26.3.1", "known_error": "In our tests on 28 metals, its plasma frequencies missed the measured ones by 13% in the median and were mostly too high, most of all in the magnets Fe and FeSn, at 1.7 and 2.6 times the measured."}, "notes": ["BoltzTraP2 interpolated the bands from 225 irreducible k-points. The sums over the Fermi surface are at 300 K, without spin–orbit coupling. The plasma frequency is Drude's, unscreened. All electrons are taken to have one mean free path λ, which isn't calculated. Correlations that make electrons heavier are left out."], "structure": {"cell": {"a": 2.781, "c": 11.019}, "sites": [["W", "2g", 0, 0, 0.1755], ["Rh", "1c", 0.5, 0.5, 0], ["Rh", "2h", 0.5, 0.5, 0.3413], ["Zn", "1b", 0, 0, 0.5]], "relaxed_in": "r²SCAN", "starting_structure": "a calculated one from the Alexandria database"}, "values": {"plasma_frequency_eV": 6.19, "rms_fermi_velocity_1e5_m_per_s": 6.57, "resistivity_times_mean_free_path_1e-16_ohm_m2": 8.66, "lowest_plasma_frequency_eV": 5.26, "highest_plasma_frequency_eV": 6.61, "resistivity_times_mean_free_path_along_best_axis_1e-16_ohm_m2": 7.58, "resistivity_times_mean_free_path_along_worst_axis_1e-16_ohm_m2": 12.1}, "ground_state": {"method": "r²SCAN", "program": "dft", "energy_above_hull_meV_per_atom": 19, "magnetic_order": "none"}, "notes_on_the_results": {"notes": ["The plasma frequency is 6.61 eV in the ab plane and 5.26 along c, with a root mean square of 6.19. On their own k-mesh, these sums have 0.48 states per eV and atom at the Fermi level.", "The resistivity times λ is 7.58 × 10⁻¹⁶ Ω m² in the ab plane and 12.1 along c, with a harmonic mean of 8.66."]}, "run_times": {"this_property": ["r²SCAN single point with band energies, 3 runs (6 atoms, 512 k-points): from 12 s (bands at 98 k-points) to 22 s (bands at 320 k-points) on 4 vCPUs (AMD EPYC), summing to 51 s.", "BoltzTraP2, band interpolation and Boltzmann transport, 2 runs (6 atoms, 8 bands): 14 s (98 irreducible k-points) and 17 s (225 irreducible k-points) on 4 vCPUs (AMD EPYC).", "Together these used 5.5 vCPU-minutes."]}}